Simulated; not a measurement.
{"formula": "C28H18N4O2", "space_group": "P-1", "property": "Bader charges", "method": {"name": "r²SCAN+rVV10, with Bader's analysis of the density", "program": "our DFT code", "known_error": "In our tests on over 100 crystals, our DFT code's and VASP's mean charges of an element differed by 0.01 e in the median, and by about 0.3 e at most, in perchlorates, where our DFT code's match a calculation with all the electrons."}, "notes": ["Sites are numbered by element in the order of the structure's list, and are given only where an element's atoms differ by 0.05 e or more.", "A Bader charge is not an oxidation state: in a salt it's usually smaller, and in an alloy it also counts how the atoms share the space.", "Our own script averages the atoms' charges, and gives any maximum of the density on a bond between two like atoms of a non-metal or metalloid to those atoms."], "caution": "The crystal's structure or ground state is in some doubt; see the notes after the results.", "structure": {"cell": {"a": 6.43, "b": 9.86, "c": 9.654, "alpha": 111.17, "beta": 97.14, "gamma": 106.05}, "sites": [["C", "2i", 0.0301, 0.1584, 0.0618], ["C", "2i", 0.0429, 0.3178, 0.1102], ["C", "2i", 0.1233, 0.9426, 0.8936], ["C", "2i", 0.1494, 0.0992, 0.9579], ["C", "2i", 0.149, 0.7407, 0.6544], ["C", "2i", 0.1979, 0.5895, 0.1708], ["C", "2i", 0.2248, 0.4435, 0.1373], ["C", "2i", 0.2456, 0.8859, 0.78], ["C", "2i", 0.2278, 0.177, 0.5636], ["C", "2i", 0.265, 0.687, 0.5484], ["C", "2i", 0.444, 0.4404, 0.1372], ["C", "2i", 0.4215, 0.0734, 0.3174], ["C", "2i", 0.4616, 0.9774, 0.7903], ["C", "2i", 0.4814, 0.7795, 0.5617], ["H", "2i", -0.0243, 0.6723, 0.6356], ["H", "2i", 0.1099, 0.6583, 0.8754], ["H", "2i", 0.0892, 0.1249, 0.4614], ["H", "2i", 0.1875, 0.5761, 0.4508], ["H", "2i", 0.1776, 0.2466, 0.6606], ["H", "2i", 0.2548, 0.176, 0.9179], ["H", "2i", 0.2733, 0.0862, 0.5854], ["H", "2i", 0.2569, -0.0031, 0.3055], ["H", "2i", 0.4578, 0.9093, 0.1151], ["O", "2i", 0.4174, 0.2817, 0.5477], ["N", "2i", 0.1692, 0.7062, 0.1979], ["N", "2i", 0.376, 0.5596, 0.8625]], "relaxed_in": "r²SCAN+rVV10", "starting_structure": "a measured one from the Crystallography Open Database"}, "values": {"mean_charges_e": {"C": 0.22, "H": 0.07, "O": -1.16, "N": -1.26}, "charges_of_unlike_sites_e": {"C1": 0.01, "C2": 0.02, "C3": 0.0, "C4": -0.02, "C5": -0.04, "C6": 0.97, "C7": 0.2, "C8": -0.02, "C9": 0.44, "C10": 0.01, "C11": 0.97, "C12": -0.02, "C13": -0.03, "C14": 0.53, "H1": 0.04, "H2": 0.17, "H3": 0.03, "H4": 0.05, "H5": 0.08, "H6": 0.07, "H7": 0.04, "H8": 0.09, "H9": 0.06}, "mean_basin_volumes_Å3": {"C": 10.2, "H": 6.3, "O": 14.3, "N": 22.3}}, "ground_state": {"method": "r²SCAN+rVV10", "program": "our DFT code", "energy_above_hull_meV_per_atom": 307, "magnetic_order": "none"}, "notes_on_the_results": {"notes": ["The basins leave out 3% of the cell, where the density is under 0.001 electrons per bohr³.", "The remaining notes are on the crystal's structure and ground state.", "Its volume ends 8% smaller and its cell's c ends 7% shorter than in the measured structure from which it began. The calculation leaves out thermal and zero-point expansion.", "In our tests on crystals of molecules, so narrow a gap in r²SCAN+rVV10 was typically 25 to 40% narrower than HSE06's, which may itself be too narrow."]}, "run_times": {"this_property": ["Our DFT code, r²SCAN+rVV10 single point with Bader charges (52 atoms, 96 k-points): 39 s on 16 vCPUs (AMD EPYC)."]}}